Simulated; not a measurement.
{"formula": "Th4PSe4", "space_group": "C2/m", "property": "relaxed structure and formation energy", "method": {"name": "r²SCAN+rVV10", "program": "our DFT code"}, "notes": ["A learned potential took the relaxation's first steps, and DFT finished it. No distortion of lower symmetry was looked for, except any that an order of spins or orbitals brings, so the crystal may be unstable against one.", "The values with spin–orbit coupling rest on a further run, with no atom moved. All the others leave it out. In our tests on ThN and ThTe, the coupling raised the formation energy by 0.01 eV per atom in our DFT code, but by 0.06 and 0.03 in VASP.", "The hull is built from a list of measured and predicted phases of these elements, in the same method. Most of those were relaxed by a learned potential and then loosely by DFT, which in a few left the potential's cell as it was.", "In our tests the cohesive energies of Th to Cm missed by up to 1 eV per atom.", "The states at the Fermi level are averaged over about 0.1 eV.", "A label such as Th1 counts that element's sites, in the structure's order.", "The formation energy is relative to fcc Th, black P (measured enthalpies usually start from red P or else from white P, which lies higher) and trigonal Se.", "Our list of phases has no other structure of this formula, so none was compared.", "Thorium has no stable isotope, so this crystal is radioactive."], "structure": {"cell": {"a": 13.732, "b": 4.171, "c": 10.258, "beta": 120.16}, "sites": [["Th", "4i", 0.1942, 0, 0.2865], ["Th", "4i", 0.4082, 0, 0.0942], ["P", "2a", 0, 0, 0], ["Se", "4i", 0.188, 0, 0.7899], ["Se", "4i", 0.3954, 0, 0.5949]], "relaxed_in": "r²SCAN+rVV10", "before_relaxation": {"source": "a calculated one from the Alexandria database", "space_group": "C2/m", "cell": {"a": 13.8, "b": 4.184, "c": 10.348, "beta": 120.4}, "sites": [["Th", "4i", 0.1955, 0, 0.286], ["Th", "4i", 0.4075, 0, 0.0932], ["P", "2a", 0, 0, 0], ["Se", "4i", 0.1871, 0, 0.7902], ["Se", "4i", 0.3943, 0, 0.5974]]}}, "values": {"formation_energy_eV_per_atom": -1.869, "energy_above_hull_meV_per_atom": 28, "cohesive_energy_eV_per_atom": 6.29, "band_gap_eV": 0.0, "states_at_fermi_level_per_eV_per_atom": 0.41, "unenhanced_sommerfeld_coefficient_mJ_per_K2_per_mol_of_atoms": 0.96, "density_g_per_cm3": 8.34, "volume_Å3_per_atom": 28.22, "magnetic_order": "none", "formation_energy_with_spin_orbit_eV_per_atom": -1.865, "band_gap_with_spin_orbit_eV": 0.0, "states_at_fermi_level_with_spin_orbit_per_eV_per_atom": 0.41, "dimensions_of_bonding": 3, "is_polar": false, "nearest_neighbours_Å": {"Th–P": 2.81, "Th–Se": 2.97}, "neighbours": {"Th1": "1 P at 2.81 Å and 5 Se (2 at 2.97 and 3 at 2.98 Å) [ThPSe₅ octahedron, angles 85 to 95°]", "Th2": "2 P at 2.85 Å and 4 Se (1 at 2.97, 2 at 3.01 and 1 at 3.07 Å) [ThP₂Se₄ octahedron, angles 85 to 94°]", "P": "6 Th (2 at 2.81 and 4 at 2.85 Å)", "Se1": "5 Th (2 at 2.98, 2 at 3.01 and 1 at 3.07 Å)", "Se2": "4 Th (3 at 2.97 and 1 at 2.98 Å)"}, "shortest_distances_of_other_pairs_Å": {"Th–Th": 3.87}, "lowest_mixture_of_other_formulas": [{"formula": "Th2Se3", "space_group": "Pnma", "share_of_atoms": 0.556, "formation_energy_eV_per_atom": -1.975, "structure_is_from": "the Materials Project"}, {"formula": "Th2PSe", "space_group": "R-3m", "share_of_atoms": 0.444, "formation_energy_eV_per_atom": -1.798, "structure_is_from": "Alexandria"}], "energy_above_that_mixture_meV_per_atom": 28}, "notes_on_the_results": {"notes": ["Through its 1 P and 5 Se, Th1 shares edges with 9 Th, and corners with 4 Th (Th–P/Se–Th 173 to 180°). Through its 2 P and 4 Se, Th2 shares edges with 10 Th, and corners with 5 Th (Th–P/Se–Th 173 to 180°).", "The relaxed crystal is itself among the listed phases, one from Alexandria.", "No lower state came from starting with parallel spins."], "on_the_method": {"known_error": "On compounds with a large volume per atom in our tests, it missed measured formation enthalpies by 0.06 eV per atom and volumes by 1.7% on average. Its competing phases and elements may have used any of our builds. Put on one zero, their energies agreed within 0.13 meV per atom in nine of ten, but about one magnetic run in fifty ended in another state."}}, "run_times": {"relaxation_and_ground_state": ["The learned potential PET-MAD, first guess at the structure, which DFT may not use (9 atoms): 17 s on 4 vCPUs (AMD EPYC).", "Our DFT code, r²SCAN+rVV10 single point, 2 runs (9 atoms): 24 s (144 k-points, light settings) and 38 s (36 k-points, spin-polarised) on 4 vCPUs (Intel Xeon).", "Our DFT code, r²SCAN+rVV10 single point, 3 runs (9 atoms): from 14 s (144 k-points, spin-polarised, light settings) to 20 s (400 k-points) on 16 vCPUs (Intel Xeon), summing to 54 s.", "Our DFT code, r²SCAN+rVV10 relaxation (9 atoms, 144 k-points, 6 steps): 20 s on 16 vCPUs (Intel Xeon).", "Our DFT code, r²SCAN+rVV10 single point with band energies (9 atoms, 200 k-points, bands at 239 k-points): 27 s on 16 vCPUs (Intel Xeon).", "Our DFT code, r²SCAN+rVV10 single point with density of states (9 atoms, 108 k-points, 864-point k-mesh for the density of states): 13 s on 16 vCPUs (Intel Xeon).", "Our DFT code, r²SCAN+rVV10+SOC single point with density of states (9 atoms, 108 k-points, 864-point k-mesh for the density of states): 93 s on 16 vCPUs (Intel Xeon).", "Together these used 60 vCPU-minutes."]}}